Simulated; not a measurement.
{"formula": "CsYTe3O8", "space_group": "R-3", "property": "the band gap in the modified Becke–Johnson potential, a semilocal stand-in for a hybrid", "method": {"name": "the mBJ potential, starting from the crystal as relaxed in r²SCAN", "program": "VASP 6.6.1", "run_in": "mBJ", "in_general": "Tran and Blaha's potential (2009) is made for gaps. It is self-consistent on the ground state's structure and magnetic order, without spin–orbit coupling. In our tests against measured gaps, it erred by 0.2 eV without bias for 29 common s–p semiconductors, where r²SCAN was 0.55 too low. mBJ averaged 0.7 too low for wide-gap insulators, 0.4 for empty d shells and 1.3 for copper(I). Open d shells can be far off. VASP gives the potential and its levels, and our own scripts find the band edges.", "caveats": ["The authors of mBJ fitted its two parameters to the measured band gaps of 23 solids, and this crystal may have been among them."]}, "structure": {"cell": {"a": 7.341, "c": 29.149}, "sites": [["Cs", "6c", 0, 0, 0.1422], ["Y", "3a", 0, 0, 0], ["Y", "3b", 0, 0, 0.5], ["Te", "18f", 0.0011, 0.4972, 0.9402], ["O", "6c", 0, 0, 0.261], ["O", "6c", 0, 0, 0.383], ["O", "18f", 0.0062, 0.2486, 0.9515], ["O", "18f", 0.0413, 0.5244, 0.1227]], "relaxed_in": "r²SCAN", "starting_structure": "a measured one from the Crystallography Open Database"}, "values": {"band_gap_in_mBJ_in_eV": 4.32, "excess_of_the_least_direct_gap_over_the_band_gap_in_mBJ_in_eV": 0.04}, "notes_on_the_results": {"notes": ["Band gap in mBJ, by VASP, on the structure that r²SCAN gave: 4.32 eV, indirect, from a point near k = (0, 0.36, 0.5) to a point near k = (0.58, −0.2, 0.58). The least direct gap is 4.36 eV, at a point near k = (0.38, −0.1, 0.33). Here k is in the reciprocal axes of the conventional cell.", "The potential's strength c, which follows from the cell's mean of |∇ρ|/ρ, is 1.39. Becke and Johnson's own potential has c = 1.", "Band gap in r²SCAN itself, by our DFT code in the ground state: 3.85 eV, indirect, from a point near k = (0, 0.39, 0.55) to a point near k = (0.65, −0.29, 0.49)."]}, "run_times": {"this_calculation": ["VASP, mBJ ground state and band-edge search (26 atoms, 25 k-points): 13 min on 16 vCPUs (AMD EPYC)."]}}